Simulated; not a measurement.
{"formula": "Ba2TbNbO6", "space_group": "I4/m", "property": "relaxed structure and ground state", "method": {"name": "PBE", "program": "our DFT code", "in_general": "The crystal is relaxed with density functional theory in our DFT code, a plane-wave PAW code, using PBE, a GGA functional, with spin. DFT starts from a learned potential's guess (PET-MAD or PET-OMat) where that lies near the starting structure, and from the starting structure too where the guess goes far. A few collinear magnetic orders are tried wherever a moment survives, and the relaxation keeps the starting symmetry unless such an order lowers it. All this is at 0 K, for perfectly ordered crystals, without zero-point energy, spin–orbit coupling, a Hubbard U or long-range dispersion forces.", "caveats": ["Holding 4f in the core can leave false steps in formation energy against La and Lu, which keep it in the valence. We haven't measured them in PBE. A frozen 4f shell overstates the lanthanides' contraction. In our r²SCAN tests against measured cells, insulators' volumes were typically 2% too large with Pr or Nd and 1 to 2% too small with Dy to Tm, against 0.5% too large with Y, La or Lu.", "Tb's filled 4f level can really lie above the anions' bands, and narrow the gap greatly. Tb₂O₃'s measured optical gap is 3.8 eV (quoted by Gillen et al., arXiv:1208.0503), while in our test HSE06 gave 5.1 with that shell frozen.", "Our PAW files hold the 4f electrons of Tb in the core, as those of a trivalent ion, so its 4f moments and levels are left out unless a method treats that shell by name."]}, "notes": ["Tb is calculated as trivalent, with its 4f electrons held in the core, so their moment and levels are left out. Its PAW file is pslibrary's, regenerated by Quantum ESPRESSO 7.5's atomic code with an added f projector that was set by agreement with VASP.", "Holding 4f in the core can leave false steps in formation energy against La and Lu, which keep it in the valence. We haven't measured them in PBE. A frozen 4f shell overstates the lanthanides' contraction. In our r²SCAN tests against measured cells, insulators' volumes were typically 2% too large with Pr or Nd and 1 to 2% too small with Dy to Tm, against 0.5% too large with Y, La or Lu. Tb's filled 4f level can really lie above the anions' bands, and narrow the gap greatly. Tb₂O₃'s measured optical gap is 3.8 eV (quoted by Gillen et al., arXiv:1208.0503), while in our test HSE06 gave 5.1 with that shell frozen."], "values": {"volume_Å3_per_atom": 15.47, "density_g_per_cm3": 6.68, "formation_energy_eV_per_atom": -3.083, "band_gap_eV": 3.12, "least_direct_gap_eV": 3.13, "magnetic_order_without_4f_moments": "none"}, "structure": {"cell": {"a": 6.007, "c": 8.576}, "sites": [["Ba", "4d", 0, 0.5, 0.25], ["Tb", "2a", 0, 0, 0], ["Nb", "2b", 0, 0, 0.5], ["O", "4e", 0, 0, 0.2651], ["O", "8h", 0.2302, 0.3012, 0]], "relaxed_in": "PBE", "starting_structure": "a measured one from the Crystallography Open Database", "before_relaxation": {"space_group": "I4/m", "cell": {"a": 5.984, "c": 8.482}, "sites": [["Ba", "4d", 0, 0.5, 0.25], ["Tb", "2a", 0, 0, 0], ["Nb", "2b", 0, 0, 0.5], ["O", "4e", 0, 0, 0.271], ["O", "8h", 0.242, 0.292, 0]]}}, "measured": ["Measured at an unlisted temperature: a = 5.984 Å and c = 8.482 Å (Fu and IJdo, Journal of Solid State Chemistry 179, 1022, 2006; COD 1528501). The relaxed volume is 1.9% larger. In the measured cell, the relaxed fractional coordinates put every atom within 0.09 Å of its measured place."], "notes_on_the_results": {"notes": ["Relaxed Ba₂TbNbO₆: space group I4/m, 10 atoms in the primitive cell, 15.47 Å³ per atom, 6.68 g/cm³", "Neighbours: Ba has 12 O (4 at 2.82, 4 at 3.01 and 4 at 3.24 Å) [BaO₁₂ cuboctahedron]. Tb has 6 O (2 at 2.27 and 4 at 2.28 Å) [TbO₆ octahedron]. Nb has 6 O at 2.01 Å [NbO₆ octahedron]. O1 has 1 Nb at 2.01 Å, 1 Tb at 2.27 Å and 4 Ba at 3.01 Å. O2 has 1 Nb at 2.01 Å, 1 Tb at 2.28 Å and 4 Ba (2 at 2.82 and 2 at 3.24 Å). The shortest Ba–Tb distance is 3.69 Å and Ba–Nb 3.69 Å.", "Formation energy: −3.083 eV per atom, from bcc Ba (space group Im-3m), hcp Tb (space group P6_3/mmc), bcc Nb (space group Im-3m) and O₂ molecules.", "Magnetism: no moments survive from a start with parallel spins. Tb's 4f moment is left out, since its 4f electrons are held in the core.", "Band gap (PBE): 3.12 eV, indirect, from a point near k = (0.1, 0, 0.95) to the zone-boundary point k = (0.5, 0.5, 0). The least direct gap is 3.13 eV, at the zone-boundary point k = (0.5, 0.5, 0). Here k is in the reciprocal axes of the conventional cell."]}, "run_times": {"this_calculation": ["Our DFT code, PBE single point, 2 runs (10 atoms): 6 s (6×6×6 k-mesh) and 8 s (4×4×4 k-mesh, spin-polarised) on 4 vCPUs (AMD EPYC).", "Our DFT code, PBE relaxation (10 atoms, 4×4×4 k-mesh, 6 steps): 16 s on 4 vCPUs (AMD EPYC).", "Our DFT code, PBE single point with band energies, 2 runs (10 atoms, 4×4×4 k-mesh): 5 s (bands at 30 k-points) and 6 s (bands at 75 k-points) on 4 vCPUs (AMD EPYC).", "Together these used 2.7 vCPU-minutes."]}}